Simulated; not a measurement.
{"formula": "Mn3Ni5", "space_group": "Cmmm", "property": "vacancy", "of": {"defect": "Ni vacancy", "site": ["Ni", "4e", 0.25, 0.25, 0], "charge": 0}, "method": {"name": "r²SCAN supercell, relaxed in a fixed cell", "program": "dft", "known_error": "In 25 pure metals the vacancy's energy was 0.3 eV from the measured one on average and up to 1.1 eV off; no alloy or metallic compound was checked, and of magnetic compounds only two oxides, whose O vacancies were 0.3 and 0.9 eV too high."}, "notes": ["It is in a ferrimagnetic supercell of 64 atoms that repeats every 10.1 Å.", "In the compound the chemical potential of Ni is at most its element's, and wherever it is lower, the vacancy costs less by as much.", "An element's sites are numbered in the order in which the structure lists them.", "The remaining notes are on the crystal's structure and ground state.", "r²SCAN can give a metal moments that are too large, or that the real one lacks, and can choose the wrong order.", "r²SCAN's large moments on Mn made several metals' volumes over 5% too large in our tests."], "structure": {"cell": {"a": 7.121, "b": 7.219, "c": 3.577}, "sites": [["Mn", "2a", 0, 0, 0], ["Mn", "4j", 0, 0.2573, 0.5], ["Ni", "2b", 0.5, 0, 0], ["Ni", "4e", 0.25, 0.25, 0], ["Ni", "4h", 0.2513, 0, 0.5]], "relaxed_in": "r²SCAN", "starting_structure": "a calculated one from the Alexandria database"}, "values": {"formation_energy_with_its_atom_put_in_its_element_eV": 1.83, "the_same_with_no_atom_moved_eV": 1.91, "element_as": "ferromagnetic fcc Ni (space group Fm-3m)", "change_of_net_moment_muB": -0.7}, "ground_state": {"method": "r²SCAN", "program": "dft", "energy_above_hull_meV_per_atom": 29, "magnetic_order": "ferrimagnetic"}, "notes_on_the_results": {"notes": ["Of the sites that DFT relaxed, the cheapest is Ni2.", "Relaxing moves the nearest atoms: 6 Mn by 0.06 Å inwards; 6 Ni by 0.03 Å outwards.", "A learned potential (PET-OMat) gave DFT its first guesses, and found no other low minimum by pushing the atoms around this vacancy. The potential also relaxed nearby atoms of other elements into the empty site. Only its lowest result was a further starting structure for DFT, with one Mn moved in from 4.4 Å away, though the nearest Mn lies at 2.5 Å. That gave no clearly lower form. Also relaxed: Ni1, 0.02 eV higher (its largest move is Mn's 0.10 Å); Ni3 from its first guess, 0.05 eV higher (its largest move is Mn's 0.12 Å); Ni3 from a starting structure with another element's atom in the empty site, 0.76 eV higher (its largest move is Mn's 4.34 Å and its shortest new contact is Mn–Ni at 2.48 Å). Part of that comparison is only on the relaxation's coarser k-points."]}, "run_times": {"this_property": ["The learned potential PET-OMat, relaxations of a supercell with a vacancy (63 atoms, 3 defect positions): 42 s on 16 vCPUs (AMD EPYC).", "r²SCAN relaxation in a fixed cell, 3 runs (3×3×3 k-mesh, spin-polarised, 4 steps): from 74 s (63 atoms) to 1.7 min (64 atoms) on 16 vCPUs, summing to 4.2 min.", "r²SCAN relaxation in a fixed cell (63 atoms, 3×3×3 k-mesh, spin-polarised, 4 steps): 6 s on one H100 GPU.", "r²SCAN single point, 5 runs (spin-polarised): from 26 s (8 atoms, 216 k-points) to 11 min (63 atoms, 3×3×3 k-mesh) on 4 vCPUs (Intel Xeon), summing to 20 min.", "r²SCAN single point, 3 runs (63 atoms, 192 k-points, spin-polarised): 2.8 to 5.9 min each on 16 vCPUs (AMD EPYC), summing to 14 min.", "r²SCAN relaxation in a fixed cell (63 atoms, 3×3×3 k-mesh, spin-polarised, 5 steps): 3.9 min on 16 vCPUs (Intel Xeon).", "r²SCAN single point (63 atoms, 3×3×3 k-mesh, spin-polarised): 5.1 min on 16 vCPUs (Intel Xeon).", "Together these used 8.7 vCPU-hours and 6 s of an H100.", "Its runs, timed or not, include those on the perfect crystal, but not any shared ones behind its element's energy.", "Besides those, the learned potential PET-OMat, relaxations with an atom of another element moved into the empty site: 5 min on 16 vCPUs (AMD EPYC), for 64 vacancies at once."]}}